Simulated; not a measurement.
{"formula": "MnCo2Ni5", "space_group": "Fmm2", "property": "magnetic ground state among collinear orders", "method": {"name": "r²SCAN", "program": "dft", "known_error": "On metals of V to Ni other than oxides and halides in our tests, it told rightly whether a magnet has a net moment or is an antiferromagnet in 82 of 96, made strong magnets' net moments 14% too large on average, and gave moments to 13 of 22 that have no magnetic order. Its competing phases and elements may have used any of our builds. Put on one zero, their energies agreed within 0.13 meV per atom in nine of ten, but about one magnetic run in fifty ended in another state."}, "notes": ["The moments are spins alone, and a site's is that within a sphere whose radius is about 0.4 of its atom's shortest bond.", "A label such as Ni1 counts that element's sites, in the structure's order.", "Moments that are too large can reverse the polarisation's sign, as they do in iron.", "r²SCAN puts the magnetic metals Cr, Fe and Co too low in energy beside many of their compounds, so one that has been made can seem unstable, most of all where that element is among its competing phases.", "In our tests r²SCAN made most magnetic metals' net moments too large, a few by over half. A weak moment can be several times too large, and even a large one may not be real."], "caution": "Some of these results are doubtful; see the notes after them.", "values": {"magnetic_order": "ferromagnetic", "kind_of_order_is_decided_in_this_method": true, "net_moment_μB_per_formula_unit": 11.02, "magnetisation_T": 1.47, "site_moments_μB": {"Mn": 3.52, "Co": 2.03, "Ni1": 0.85, "Ni2": 0.79, "Ni3": 0.79}, "spin_polarisation_at_fermi_level_percent": -62, "list_of_orders": [{"order": "parallel spins", "energy_meV_per_magnetic_atom": 0}, {"order": "spins opposed in none of the Co–Co pairs at 2.48 Å, none of the Co–Mn pairs at 2.55 Å and all at 3.51 Å", "energy_meV_per_magnetic_atom": 78}, {"order": "spins opposed in half of the Co–Co pairs at 2.48 Å, none of the Co–Mn pairs at 2.55 Å and none at 3.51 Å", "energy_meV_per_magnetic_atom": 92}, {"order": "Co opposed to Mn (spins opposed in none of the Co–Co pairs at 2.48 Å, all of the Co–Mn pairs at 2.55 Å and all at 3.51 Å)", "energy_meV_per_magnetic_atom": 117}, {"order": "spins opposed in all of the Co–Co pairs at 2.48 Å, all of the Co–Mn pairs at 2.55 Å and none at 3.51 Å", "energy_meV_per_magnetic_atom": 122}]}, "structure": {"cell": {"a": 4.951, "b": 8.158, "c": 8.679}, "sites": [["Mn", "4a", 0, 0, 0], ["Co", "8c", 0, 0.241, 0.3347], ["Ni", "4a", 0, 0, 0.5014], ["Ni", "8b", 0.25, 0.25, 0.085], ["Ni", "8d", 0.2475, 0, 0.7504]], "relaxed_in": "r²SCAN", "starting_structure": "a calculated one from the Alexandria database"}, "ground_state": {"method": "r²SCAN", "program": "dft", "energy_above_hull_meV_per_atom": 47}, "notes_on_the_results": {"notes": ["By their coarse meshes of k-points, the list's energies can be several meV off.", "The polarisation is averaged over about 0.1 eV, and is negative since it favours the minority spin.", "This is the lowest state found from 11 collinear starts. The list's distances and energies, per Mn or Co or Ni atom, are from rougher runs with fewer k-points, on the structure relaxed from parallel spins. With the two compared states relaxed and with the full k-points, the best other state lies 75 meV per Mn or Co or Ni atom higher. The list leaves out further states, from +95 up."]}}